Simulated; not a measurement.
{"formula": "Ca3Ni2Rh2As4", "space_group": "P-3m1", "property": "optical response and colour of a metal", "method": {"name": "r²SCAN", "program": "dft", "known_error": "In our tests on 21 metals, its reflectance near 633 nm missed the measured one by 4 percentage points in the median, but by 19 to 28 in copper, TiN and AuAl₂, and in an earlier test by 38 in VN."}, "notes": ["The spectrum is that of independent particles, without local fields or spin–orbit coupling. The free electrons' damping isn't calculated, but taken as 0.1 eV. The transitions between bands are smeared by 0.1 eV, and their lifetimes, which would smooth peaks and dips, are left out.", "A reflectance is a flat surface's at normal incidence, and the colour is that of its mirror reflection in daylight. They and ε are means over polarisations. The film is free-standing and has that mean ε, and the sunlight is AM1.5G. The sphere is far smaller than the wavelength, and a value for a range is a mean over photon energy. The dip is the lowest clear local minimum from 390 to 750 nm, and its place is only rough.", "The lowest plasmon is taken as the first energy at which ε₁ rises through zero with an ε₂ under 2, or under 5 if that zero is sharp. The strongest peak of energy loss can lie far higher. Over 8 eV ε₁ often grazes zero, so the plasmon can be many eV wide, and another zero could have counted. Its energy hasn't been tested against measurement."], "structure": {"cell": {"a": 4.012, "c": 15.254}, "sites": [["Ca", "1a", 0, 0, 0], ["Ca", "2c", 0, 0, 0.2697], ["Ni", "2d", "1/3", "2/3", 0.1392], ["Rh", "2d", "1/3", "2/3", 0.559], ["As", "2d", "1/3", "2/3", 0.3989], ["As", "2d", "1/3", "2/3", 0.8638]], "relaxed_in": "r²SCAN", "starting_structure": "a calculated one from the Alexandria database"}, "values": {"unscreened_plasma_energy_of_free_electrons_eV": 4.24, "least_unscreened_plasma_energy_over_polarisations_eV": 1.17, "polarisation_of_plasmon_and_onset": "across c", "lowest_plasmon_eV": 15.47, "interband_onset_eV": null, "reflectance_percent": {"450 nm": 41, "550 nm": 51, "633 nm": 42, "650 nm": 41}, "permittivity_at_633_nm": {"ε1": 3.4, "ε2": 12}, "dip_in_reflectance": {"wavelength_nm": 670, "reflectance_percent": 40}, "interband_ε2": {"0.5 eV": 32, "0.75 eV": 40, "1 eV": 15, "1.25 eV": 6.1, "1.5 eV": 8.5, "2 eV": 12, "3 eV": 6.1, "5 eV": 5.8}, "colour_CIELAB": {"L*": 75, "a*": -10, "b*": 7, "C*": 12}, "sunlight_absorbed_by_an_opaque_piece_percent": 48, "daylight_through_a_10_nm_film_percent": 35, "width_of_hyperbolic_range_eV": 0.0, "absorption_of_a_small_sphere_in_water_um2_per_um3": {"400 to 700 nm": 25, "700 to 1350 nm": 8.9}, "mean_interband_ε2_from_800_to_2500_nm": 19}, "ground_state": {"method": "r²SCAN", "program": "dft", "energy_above_hull_meV_per_atom": 29, "magnetic_order": "none"}, "notes_on_the_results": {"notes": ["The free electrons' plasma energy is 4.24 eV (5.1 across c and 1.2 along c). The plasmon is given for light polarised across c, where the crystal conducts best. That polarisation's ε₁ first rises through zero at 1.82 eV, but with an ε₂ of 11 that is too damped to count as a plasmon. The lowest zero that is sharp, or has little loss, is the plasmon at 15.47 eV. By axis, the lowest plasmons are: none under 8 eV (a zero at 1.82 eV is too damped) across c and 7.83 eV (a zero at 0.19 eV is too damped) along c.", "Up to 8 eV, the mean ε₂ of the transitions between bands has local peaks of 15 at 2.2 eV and 6.6 at 5.4 eV. For light polarised across c, the ε₂ of the transitions between bands is already over 1 at 0.3 eV, the lowest energy that is looked at, so no onset is given. A clear window, in which it stays under 1 just above the plasmon, is looked for only where the plasmon lies under 5 eV.", "At 633 nm, by axis, ε is 1.2 + 14i across c and 7.6 + 7.6i along c. Depending on the polarisation, it reflects 47% across c and 32% along c, a contrast of 15 points.", "Between 0.5 and 5 eV, a small sphere of it in water absorbs with its most prominent peak at 3.00 eV, where its cross-section for each volume is 43 μm² per μm³ and ε is −1.3 + 5.0i for the polarisation that absorbs most. The sphere's plasmon needs ε₁ near −3.5 and a small ε₂.", "From 0.75 eV to 1.81 eV, ε₁ is negative for one polarisation and positive for another, and that is the widest of several such stretches. But to count as hyperbolic it has to be larger in size than ε₂ in both, and no such range is 0.05 eV wide. Within that stretch it comes nearest at 1.35 eV, where ε is −7.5 + 9.0i across c and 5.4 + 6.9i along c."]}, "run_times": {"this_property": ["r²SCAN single point with independent-particle optics (11 atoms, 363 k-points, 179 bands, k·p interpolation between the k-points): 99 s on 4 vCPUs (AMD EPYC)."]}}